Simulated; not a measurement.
{"formula": "GdCrO3", "space_group": "Pnma", "property": "relaxed structure and formation energy", "method": {"name": "r²SCAN+U (U = 1 eV on Cr)", "program": "dft", "known_error": "On oxides and halides with a U in our tests, it missed measured formation enthalpies by 0.03 eV per atom and volumes by 1% on average. Its competing phases and elements may have used one too. Put on one zero, their energies agreed within 0.13 meV per atom in nine of ten, but about one magnetic run in fifty ended in another state."}, "notes": ["A learned potential took the relaxation's first steps, and DFT finished it. No distortion of lower symmetry was looked for, except any that an order of spins or orbitals brings, so the crystal may be unstable against one.", "The hull is built from a list of measured and predicted phases of these elements, in the same method. Most of those were relaxed by a learned potential and then loosely by DFT, which in a few left the potential's cell as it was.", "The energies of the metals with a U, and of O₂, F₂ and Cl₂, each have a shift that is fitted to measured formation enthalpies.", "A label such as O1 counts that element's sites, in the structure's order.", "The formation energy is relative to ferromagnetic hcp Gd, Cr's fitted energy and O₂'s fitted energy.", "In our tests on oxides, the gap in r²SCAN with a U missed measured ones by 0.5 eV on average, and was about as often too wide as too narrow.", "r²SCAN+U can choose the wrong magnetic order, or give one to a crystal that really has none."], "caution": "Some of these results are doubtful; see the notes after them.", "values": {"formation_energy_eV_per_atom": -3.169, "energy_above_hull_meV_per_atom": 0, "band_gap_eV": 2.95, "gap_is_direct": false, "least_direct_gap_eV": 2.99, "density_g_per_cm3": 7.63, "volume_Å3_per_atom": 11.19, "magnetic_order": "antiferromagnetic", "kind_of_order_is_decided_in_this_method": false, "net_moment_μB_per_formula_unit": 0.0, "dimensions_of_bonding": 3, "is_polar": false, "nearest_neighbours_Å": {"Cr–O": 1.98, "Gd–O": 2.28}, "neighbours": {"Gd": "8 O at 2.28 to 2.67 Å [1 more O at 3.13 Å]", "Cr": "6 O (2 at 1.98, 2 at 1.99 and 2 at 2.00 Å) [CrO₆ octahedron]", "O1": "2 Cr at 1.98 Å (148° apart) and 2 Gd at 2.28 and 2.35 Å", "O2": "2 Cr at 1.99 and 2.00 Å (149° apart) and 3 Gd (1 at 2.32, 1 at 2.52 and 1 at 2.67 Å)"}, "shortest_distances_of_other_pairs_Å": {"Gd–Cr": 3.09, "Gd–Gd": 3.73, "Cr–Cr": 3.81}, "lowest_mixture_of_other_formulas": [{"formula": "Cr2O3", "space_group": "R-3c", "share_of_atoms": 0.5, "formation_energy_eV_per_atom": -2.375, "structure_is_from": "the Materials Project"}, {"formula": "Gd2O3", "space_group": "Ia-3", "share_of_atoms": 0.5, "formation_energy_eV_per_atom": -3.81, "structure_is_from": "the Materials Project"}], "energy_above_that_mixture_meV_per_atom": -76}, "measured": ["Measured at an unlisted temperature: a = 5.515 Å, b = 7.600 Å and c = 5.312 Å (Dopovidi Akademii Nauk Ukrains'koi RSR, Seriya B: Geologichni, Khimichni ta Biologichni Nauki, page 994, 1978; COD 1533276). The relaxed volume is 0.5% larger. In the measured cell, the relaxed fractional coordinates put every atom within 0.05 Å of its measured place.", "The measured optical gap is 3.21 eV, from a Tauc plot for a direct gap, at an unstated temperature, by diffuse reflectance, on a powder, taken here to be of the form with space group Pnma (Shi et al., Physical Review B, 2022).", "The measured magnetic order of its Cr atoms is antiferromagnetic, at low temperature (quoted by Rajeswaran et al., arXiv:1212.2740, 2012).", "The measured magnetic order of its Gd atoms is antiferromagnetic, incommensurate for Gd and commensurate for Cr, at 1.5 K, by neutron diffraction, on a powder (Manuel et al., Acta Crystallographica Section B: Structural Science, Crystal Engineering and Materials, 2025).", "The measured Néel temperature of its Cr atoms is 170 K, by neutron diffraction, on a powder (Manuel et al., Acta Crystallographica Section B: Structural Science, Crystal Engineering and Materials, 2025).", "A real order can be non-collinear, or repeat over a longer distance than any of the few arrangements that are calculated.", "Measured: band gap 3.21 eV (powder, UV-Vis diffuse reflectance).", "Measured: density 7.662 g/cm³ (perovskite, from unit-cell volume).", "Measured: volume 11.13 Å³/atom (diffraction)."], "structure": {"cell": {"a": 5.536, "b": 7.611, "c": 5.311}, "sites": [["Gd", "4c", 0.0607, 0.25, 0.4848], ["Cr", "4a", 0, 0, 0], ["O", "4c", 0.4705, 0.25, 0.597], ["O", "8d", 0.2019, 0.5503, 0.6986]], "relaxed_in": "r²SCAN+U (U = 1 eV on Cr)", "before_relaxation": {"source": "a measured one from the Crystallography Open Database", "space_group": "Pnma", "cell": {"a": 5.515, "b": 7.6, "c": 5.312}, "sites": [["Gd", "4c", 0.0587, 0.25, 0.486], ["Cr", "4a", 0, 0, 0], ["O", "4c", 0.4782, 0.25, 0.5924], ["O", "8d", 0.2041, 0.544, 0.699]]}}, "notes_on_the_results": {"notes": ["Through its 8 O, Gd shares faces with 2 Cr, edges with 4 Gd and 4 Cr, and corners with 6 Gd and 2 Cr. Through its 6 O, Cr shares faces with 2 Gd, edges with 4 Gd, and corners with 2 Gd and 6 Cr (Cr–O–Cr 148 to 149°).", "Another structure of this formula, one built by analogy with a form of LaCrO₃, in space group R-3c, lies 39 meV per atom above the crystal.", "The relaxed crystal is itself among the listed phases, one from the Materials Project, and the Materials Project or the COD lists a sample in its space group.", "The magnetic order is undecided, since the lowest states are too close to rank with confidence.", "Occupations of the d shells' natural orbitals, out of 1 for each spin, with U = 1 eV on Cr: Cr, majority 0.98 × 3, 0.30 × 2 and minority 0.24 × 2, 0.11, 0.10, 0.09.", "The band gap is indirect, from the zone-boundary point k = (0.5, 0, 0.5) to Γ. The least direct gap lies at the zone-boundary point k = (0.5, 0, 0.5). Here k is in the reciprocal axes of the conventional cell."]}, "run_times": {"relaxation_and_ground_state": ["r²SCAN+U single point, 22 runs (20 atoms, spin-polarised): from 16 s (36 k-points, light settings) to 44 s (36 k-points) on 4 vCPUs, summing to 8.6 min.", "r²SCAN+U single point, 20 runs (spin-polarised): from 7 s (20 atoms, 36 k-points, light settings) to 56 s (20 atoms, 180 k-points) on 16 vCPUs (AMD EPYC), summing to 5.1 min.", "r²SCAN+U relaxation, 3 runs (20 atoms, 36 k-points, spin-polarised, 5 steps): 11 to 26 s each on 16 vCPUs (AMD EPYC), summing to 63 s.", "r²SCAN+U single point with band energies, 3 runs (20 atoms, 200 k-points, spin-polarised): from 36 s (bands at 15 k-points) to 65 s (bands at 101 k-points) on 16 vCPUs (AMD EPYC), summing to 2.5 min.", "Together these used 2.9 vCPU-hours."]}}